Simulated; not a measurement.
{"formula": "RhSbS", "space_group": "Pca2_1", "property": "Mössbauer parameters", "of": {"nucleus": "121Sb"}, "method": {"name": "r²SCAN", "program": "dft", "known_error": "In our tests its isomer shifts missed 16 measured ones by 0.5 mm/s on average, and its quadrupole couplings missed 83 measured ones of various elements, three of them Sb's, by 10% in the median."}, "notes": ["The parameters are for atoms at rest. Velocities are for the γ ray of 37.13 keV. The coupling is eQVzz, for the ground level's tabulated quadrupole moment Q of −543 mb (Stone, IAEA, INDC(NDS)-0833, 2021).", "The isomer shift is against InSb, from the density at the nucleus by a straight line that is fitted to the measured shifts of 16 sites. In our tests that line put InSb itself at +0.47 mm/s, and not at zero. How well it ranks similar crystals hasn't been tested.", "Spin–orbit coupling is left out, which can move the gradients at and beside Sb. In our tests it moved some heavy elements' by next to nothing, and Bi's in Bi₂Se₃ by over half."], "caution": "The crystal's structure or ground state is in some doubt; see the notes after the results.", "values": {"sites": {"Sb": {"isomer_shift_mm_per_s": -0.13, "quadrupole_coupling_mm_per_s": -15.95, "Vzz_1e21_V_per_m2": 36.4, "asymmetry": 0.07, "Vzz_axis": "towards a neighbouring S"}}}, "structure": {"cell": {"a": 6.078, "b": 6.065, "c": 6.073}, "sites": [["Rh", "4a", 0.0073, 0.2353, 0], ["Sb", "4a", 0.1169, 0.6349, 0.1149], ["S", "4a", 0.1198, 0.1276, 0.3791]], "relaxed_in": "r²SCAN", "starting_structure": "a calculated one from the Alexandria database"}, "ground_state": {"method": "r²SCAN", "program": "dft", "energy_above_hull_meV_per_atom": 0, "magnetic_order": "none"}, "notes_on_the_results": {"notes": ["By Löwdin's projections, Sb's valence shell holds 1.63 s and 3.02 p electrons, of which the p orbital along the axis of Vzz holds 0.77 electrons, and the two across it 1.12 each on average. These counts move charge from anions to cations, so they compare only between sites with like neighbours, and to about 0.03 electron. In our tests such counts followed large changes of a gradient, but not always those of about 10%. In a few test crystals an s electron was worth about −19 mm/s of shift, and a p electron +1.", "The remaining notes are on the crystal's structure and ground state.", "Without spin–orbit coupling, a narrow gap in r²SCAN of a compound of Sb, Te, Hg or Tl can be too wide as well as too narrow."]}, "run_times": {"this_property": ["r²SCAN single point with electric field gradients (12 atoms, 200 k-points): 27 s on 4 vCPUs (AMD EPYC).", "r²SCAN single point (12 atoms, 200 k-points): 37 s on 4 vCPUs (AMD EPYC).", "Together these used 4.3 vCPU-minutes."]}}